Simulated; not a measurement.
{"formula": "C2H6BaN8O4", "space_group": "C2/c", "property": "infrared spectrum", "method": {"name": "r²SCAN+rVV10, from the harmonic vibrations at Γ and the Born charges, with the response to a field in r²SCAN", "program": "dft", "known_error": "In our tests of r²SCAN on 200 measured infrared and Raman lines of 41 crystals, half of the frequencies were within 1.6% and nine in ten within 7%, soft ones worst, but no intensity was compared with a measurement."}, "notes": ["By symmetry, the optical modes are 31Ag + 32Bg, seen in Raman spectra alone; and 30Au + 30Bu, seen in infrared spectra alone.", "Only a few kinds of bond are examined in naming a mode's motion, so it may also stretch others.", "The lines are at their harmonic, transverse frequencies. Stability away from Γ wasn't calculated. Intensities are areas, averaged over directions and for a mole of the formula as it's written. A relative one has the largest as 100, and is null where symmetry forbids the line. Brackets give the direction of the field that is absorbed. Only the main shares of the kinetic energy are given.", "Harmonic stretches of bonds to H lie several per cent above the real ones.", "The remaining notes are on the crystal's structure and ground state.", "The gap in r²SCAN+rVV10 is typically 20 to 30% too narrow, by our tests."], "values": {"infrared_active_lines": 60, "strongest_line_cm-1": 2556, "its_intensity_km_per_mol": 8789, "total_intensity_km_per_mol": 20345, "highest_polar_longitudinal_frequency_cm-1": 3576, "lines": [{"frequency_cm-1": 73, "symmetry": "Ag", "relative_intensity": null, "raman_active": true, "kinetic_energy": "Ba 86%"}, {"frequency_cm-1": 78, "symmetry": "Bg", "relative_intensity": null, "raman_active": true, "kinetic_energy": "Ba 77%"}, {"frequency_cm-1": 82, "symmetry": "Ag", "relative_intensity": null, "raman_active": true, "kinetic_energy": "N 63%, O 23%", "motion": "shifts CHON₄ groups"}, {"frequency_cm-1": 86, "symmetry": "Bu (⊥ b)", "relative_intensity": 0, "raman_active": false, "kinetic_energy": "N 42%, Ba 41%"}, {"frequency_cm-1": 88, "symmetry": "Au (∥ b)", "relative_intensity": 0, "raman_active": false, "kinetic_energy": "N 51%, Ba 35%"}, {"frequency_cm-1": 90, "symmetry": "Bg", "relative_intensity": null, "raman_active": true, "kinetic_energy": "Ba 95%"}, {"frequency_cm-1": 97, "symmetry": "Bu (⊥ b)", "relative_intensity": 0, "raman_active": false, "kinetic_energy": "N 75%", "motion": "shifts CHON₄ groups"}, {"frequency_cm-1": 108, "symmetry": "Au (∥ b)", "relative_intensity": 0, "raman_active": false, "kinetic_energy": "N 47%, O 33%"}, {"frequency_cm-1": 112, "symmetry": "Ag", "relative_intensity": null, "raman_active": true, "kinetic_energy": "N 66%, O 21%", "motion": "shifts CHON₄ groups"}, {"frequency_cm-1": 114, "symmetry": "Bg", "relative_intensity": null, "raman_active": true, "kinetic_energy": "N 37%, O 35%, Ba 20%"}, {"frequency_cm-1": 118, "symmetry": "Bu (⊥ b)", "relative_intensity": 1, "raman_active": false, "kinetic_energy": "Ba 54%, N 25%, O 15%"}, {"frequency_cm-1": 121, "symmetry": "Bg", "relative_intensity": null, "raman_active": true, "kinetic_energy": "N 71%, O 25%", "motion": "turns CHON₄ groups"}, {"frequency_cm-1": 121, "symmetry": "Ag", "relative_intensity": null, "raman_active": true, "kinetic_energy": "N 82%", "motion": "shifts CHON₄ groups"}, {"frequency_cm-1": 125, "symmetry": "Bg", "relative_intensity": null, "raman_active": true, "kinetic_energy": "O 52%, N 35%"}, {"frequency_cm-1": 135, "symmetry": "Au (∥ b)", "relative_intensity": 0, "raman_active": false, "kinetic_energy": "N 47%, O 41%"}, {"frequency_cm-1": 135, "symmetry": "Bu (⊥ b)", "relative_intensity": 0, "raman_active": false, "kinetic_energy": "O 77%", "motion": "shifts H₂O groups"}, {"frequency_cm-1": 143, "symmetry": "Ag", "relative_intensity": null, "raman_active": true, "kinetic_energy": "O 50%, N 36%", "motion": "turns CHON₄ groups"}, {"frequency_cm-1": 147, "symmetry": "Bu (⊥ b)", "relative_intensity": 0, "raman_active": false, "kinetic_energy": "O 60%, N 32%", "motion": "turns CHON₄ groups"}, {"frequency_cm-1": 147, "symmetry": "Bu (⊥ b)", "relative_intensity": 0, "raman_active": false, "kinetic_energy": "O 47%, N 42%", "motion": "turns CHON₄ groups"}, {"frequency_cm-1": 155, "symmetry": "Au (∥ b)", "relative_intensity": 0, "raman_active": false, "kinetic_energy": "N 90%", "motion": "turns CHON₄ groups"}, {"frequency_cm-1": 155, "symmetry": "Ag", "relative_intensity": null, "raman_active": true, "kinetic_energy": "O 49%, N 42%", "motion": "turns CHON₄ groups"}, {"frequency_cm-1": 156, "symmetry": "Bg", "relative_intensity": null, "raman_active": true, "kinetic_energy": "O 73%", "motion": "shifts H₂O groups"}, {"frequency_cm-1": 158, "symmetry": "Au (∥ b)", "relative_intensity": 0, "raman_active": false, "kinetic_energy": "O 53%, N 30%", "motion": "turns CHON₄ groups"}, {"frequency_cm-1": 161, "symmetry": "Bg", "relative_intensity": null, "raman_active": true, "kinetic_energy": "O 51%, N 38%"}, {"frequency_cm-1": 162, "symmetry": "Ag", "relative_intensity": null, "raman_active": true, "kinetic_energy": "O 80%", "motion": "shifts H₂O groups"}, {"frequency_cm-1": 177, "symmetry": "Au (∥ b)", "relative_intensity": 0, "raman_active": false, "kinetic_energy": "O 79%", "motion": "shifts H₂O groups"}, {"frequency_cm-1": 190, "symmetry": "Ag", "relative_intensity": null, "raman_active": true, "kinetic_energy": "N 71%, O 22%", "motion": "turns CHON₄ groups"}, {"frequency_cm-1": 198, "symmetry": "Bg", "relative_intensity": null, "raman_active": true, "kinetic_energy": "N 74%, O 20%"}, {"frequency_cm-1": 205, "symmetry": "Bu (⊥ b)", "relative_intensity": 0, "raman_active": false, "kinetic_energy": "N 79%", "motion": "turns CHON₄ groups"}, {"frequency_cm-1": 211, "symmetry": "Ag", "relative_intensity": null, "raman_active": true, "kinetic_energy": "O 73%, N 18%", "motion": "shifts H₂O groups"}, {"frequency_cm-1": 214, "symmetry": "Au (∥ b)", "relative_intensity": 0, "raman_active": false, "kinetic_energy": "O 67%, N 26%", "motion": "shifts H₂O groups"}, {"frequency_cm-1": 224, "symmetry": "Bg", "relative_intensity": null, "raman_active": true, "kinetic_energy": "O 73%, N 15%", "motion": "shifts H₂O groups"}, {"frequency_cm-1": 227, "symmetry": "Bu (⊥ b)", "relative_intensity": 0, "raman_active": false, "kinetic_energy": "O 76%", "motion": "shifts H₂O groups"}, {"frequency_cm-1": 235, "symmetry": "Bg", "relative_intensity": null, "raman_active": true, "kinetic_energy": "N 77%, O 19%", "motion": "turns CHON₄ groups"}, {"frequency_cm-1": 235, "symmetry": "Au (∥ b)", "relative_intensity": 0, "raman_active": false, "kinetic_energy": "N 47%, O 43%", "motion": "shifts CHON₄ groups"}, {"frequency_cm-1": 248, "symmetry": "Bu (⊥ b)", "relative_intensity": 0, "raman_active": false, "kinetic_energy": "O 78%", "motion": "shifts H₂O groups"}, {"frequency_cm-1": 265, "symmetry": "Au (∥ b)", "relative_intensity": 0, "raman_active": false, "kinetic_energy": "O 68%, N 16%", "motion": "shifts H₂O groups"}, {"frequency_cm-1": 276, "symmetry": "Ag", "relative_intensity": null, "raman_active": true, "kinetic_energy": "O 76%", "motion": "shifts H₂O groups"}, {"frequency_cm-1": 285, "symmetry": "Bg", "relative_intensity": null, "raman_active": true, "kinetic_energy": "O 64%, N 20%"}, {"frequency_cm-1": 374, "symmetry": "Bu (⊥ b)", "relative_intensity": 0, "raman_active": false, "kinetic_energy": "N 66%, O 24%", "motion": "bends CHON₄ groups"}, {"frequency_cm-1": 376, "symmetry": "Au (∥ b)", "relative_intensity": 0, "raman_active": false, "kinetic_energy": "N 59%, O 31%", "motion": "bends CHON₄ groups"}, {"frequency_cm-1": 379, "symmetry": "Ag", "relative_intensity": null, "raman_active": true, "kinetic_energy": "N 61%, O 29%", "motion": "bends CHON₄ groups"}, {"frequency_cm-1": 404, "symmetry": "Bg", "relative_intensity": null, "raman_active": true, "kinetic_energy": "N 62%, O 23%", "motion": "bends CHON₄ groups"}, {"frequency_cm-1": 474, "symmetry": "Ag", "relative_intensity": null, "raman_active": true, "kinetic_energy": "H 87%", "motion": "turns H₂O groups"}, {"frequency_cm-1": 476, "symmetry": "Au (∥ b)", "relative_intensity": 0, "raman_active": false, "kinetic_energy": "H 79%", "motion": "turns H₂O groups"}, {"frequency_cm-1": 505, "symmetry": "Bg", "relative_intensity": null, "raman_active": true, "kinetic_energy": "H 93%", "motion": "turns H₂O groups"}, {"frequency_cm-1": 510, "symmetry": "Bu (⊥ b)", "relative_intensity": 1, "raman_active": false, "kinetic_energy": "H 63%, O 17%, N 15%", "motion": "turns H₂O groups"}, {"frequency_cm-1": 529, "symmetry": "Ag", "relative_intensity": null, "raman_active": true, "kinetic_energy": "N 41%, O 34%", "motion": "bends CHON₄ groups"}, {"frequency_cm-1": 530, "symmetry": "Bu (⊥ b)", "relative_intensity": 0, "raman_active": false, "kinetic_energy": "H 37%, N 30%, O 25%", "motion": "bends CHON₄ groups"}, {"frequency_cm-1": 537, "symmetry": "Bg", "relative_intensity": null, "raman_active": true, "kinetic_energy": "N 40%, O 36%", "motion": "bends CHON₄ groups"}, {"frequency_cm-1": 557, "symmetry": "Au (∥ b)", "relative_intensity": 0, "raman_active": false, "kinetic_energy": "N 37%, O 27%, H 24%", "motion": "bends CHON₄ groups"}, {"frequency_cm-1": 640, "symmetry": "Ag", "relative_intensity": null, "raman_active": true, "kinetic_energy": "H 98%", "motion": "turns H₂O groups"}, {"frequency_cm-1": 684, "symmetry": "Au (∥ b)", "relative_intensity": 0, "raman_active": false, "kinetic_energy": "H 96%", "motion": "turns H₂O groups"}, {"frequency_cm-1": 688, "symmetry": "Bu (⊥ b)", "relative_intensity": 4, "raman_active": false, "kinetic_energy": "H 93%", "motion": "turns H₂O groups"}, {"frequency_cm-1": 689, "symmetry": "Bg", "relative_intensity": null, "raman_active": true, "kinetic_energy": "H 96%", "motion": "turns H₂O groups"}, {"frequency_cm-1": 717, "symmetry": "Au (∥ b)", "relative_intensity": 0, "raman_active": false, "kinetic_energy": "N 90%", "motion": "bends CHON₄ groups"}, {"frequency_cm-1": 718, "symmetry": "Bu (⊥ b)", "relative_intensity": 0, "raman_active": false, "kinetic_energy": "N 81%", "motion": "bends CHON₄ groups"}, {"frequency_cm-1": 720, "symmetry": "Bg", "relative_intensity": null, "raman_active": true, "kinetic_energy": "N 94%", "motion": "bends CHON₄ groups"}, {"frequency_cm-1": 723, "symmetry": "Ag", "relative_intensity": null, "raman_active": true, "kinetic_energy": "N 93%", "motion": "bends CHON₄ groups"}, {"frequency_cm-1": 762, "symmetry": "Bu (⊥ b)", "relative_intensity": 0, "raman_active": false, "kinetic_energy": "H 58%, N 23%, C 18%", "motion": "turns H₂O groups"}, {"frequency_cm-1": 770, "symmetry": "Ag", "relative_intensity": null, "raman_active": true, "kinetic_energy": "C 64%, N 32%", "motion": "bends CHON₄ groups"}, {"frequency_cm-1": 772, "symmetry": "Au (∥ b)", "relative_intensity": 0, "raman_active": false, "kinetic_energy": "C 63%, N 32%", "motion": "bends CHON₄ groups"}, {"frequency_cm-1": 772, "symmetry": "Bu (⊥ b)", "relative_intensity": 2, "raman_active": false, "kinetic_energy": "C 42%, H 34%, N 18%", "motion": "bends CHON₄ groups"}, {"frequency_cm-1": 775, "symmetry": "Bg", "relative_intensity": null, "raman_active": true, "kinetic_energy": "C 61%, N 33%", "motion": "bends CHON₄ groups"}, {"frequency_cm-1": 795, "symmetry": "Bu (⊥ b)", "relative_intensity": 0, "raman_active": false, "kinetic_energy": "O 53%, N 34%", "motion": "bends CHON₄ groups"}, {"frequency_cm-1": 796, "symmetry": "Au (∥ b)", "relative_intensity": 0, "raman_active": false, "kinetic_energy": "O 51%, N 37%", "motion": "bends CHON₄ groups"}, {"frequency_cm-1": 797, "symmetry": "Bg", "relative_intensity": null, "raman_active": true, "kinetic_energy": "O 50%, N 36%", "motion": "bends CHON₄ groups"}, {"frequency_cm-1": 798, "symmetry": "Ag", "relative_intensity": null, "raman_active": true, "kinetic_energy": "O 53%, N 34%", "motion": "bends CHON₄ groups"}, {"frequency_cm-1": 813, "symmetry": "Au (∥ b)", "relative_intensity": 2, "raman_active": false, "kinetic_energy": "H 91%", "motion": "turns H₂O groups"}, {"frequency_cm-1": 828, "symmetry": "Bg", "relative_intensity": null, "raman_active": true, "kinetic_energy": "H 91%", "motion": "turns H₂O groups"}, {"frequency_cm-1": 882, "symmetry": "Ag", "relative_intensity": null, "raman_active": true, "kinetic_energy": "H 93%", "motion": "turns H₂O groups"}, {"frequency_cm-1": 989, "symmetry": "Bu (⊥ b)", "relative_intensity": 7, "raman_active": false, "kinetic_energy": "H 57%, N 40%", "motion": "bends CHON₄ groups"}, {"frequency_cm-1": 992, "symmetry": "Au (∥ b)", "relative_intensity": 3, "raman_active": false, "kinetic_energy": "H 86%", "motion": "bends CHON₄ groups"}, {"frequency_cm-1": 1001, "symmetry": "Ag", "relative_intensity": null, "raman_active": true, "kinetic_energy": "N 61%, H 34%", "motion": "bends CHON₄ groups"}, {"frequency_cm-1": 1022, "symmetry": "Bu (⊥ b)", "relative_intensity": 0, "raman_active": false, "kinetic_energy": "N 57%, H 36%", "motion": "bends CHON₄ groups"}, {"frequency_cm-1": 1022, "symmetry": "Ag", "relative_intensity": null, "raman_active": true, "kinetic_energy": "H 55%, N 41%", "motion": "bends CHON₄ groups"}, {"frequency_cm-1": 1027, "symmetry": "Bg", "relative_intensity": null, "raman_active": true, "kinetic_energy": "H 85%", "motion": "bends CHON₄ groups"}, {"frequency_cm-1": 1037, "symmetry": "Au (∥ b)", "relative_intensity": 0, "raman_active": false, "kinetic_energy": "N 85%", "motion": "bends CHON₄ groups"}, {"frequency_cm-1": 1038, "symmetry": "Bg", "relative_intensity": null, "raman_active": true, "kinetic_energy": "N 87%", "motion": "bends CHON₄ groups"}, {"frequency_cm-1": 1065, "symmetry": "Bg", "relative_intensity": null, "raman_active": true, "kinetic_energy": "N 74%, H 20%"}, {"frequency_cm-1": 1067, "symmetry": "Au (∥ b)", "relative_intensity": 0, "raman_active": false, "kinetic_energy": "N 79%", "motion": "stretches C–N symmetrically"}, {"frequency_cm-1": 1090, "symmetry": "Bu (⊥ b)", "relative_intensity": 8, "raman_active": false, "kinetic_energy": "N 80%, H 16%"}, {"frequency_cm-1": 1093, "symmetry": "Ag", "relative_intensity": null, "raman_active": true, "kinetic_energy": "N 75%, H 20%"}, {"frequency_cm-1": 1131, "symmetry": "Bg", "relative_intensity": null, "raman_active": true, "kinetic_energy": "N 92%"}, {"frequency_cm-1": 1137, "symmetry": "Au (∥ b)", "relative_intensity": 0, "raman_active": false, "kinetic_energy": "N 90%"}, {"frequency_cm-1": 1150, "symmetry": "Bu (⊥ b)", "relative_intensity": 0, "raman_active": false, "kinetic_energy": "N 95%"}, {"frequency_cm-1": 1155, "symmetry": "Ag", "relative_intensity": null, "raman_active": true, "kinetic_energy": "N 93%"}, {"frequency_cm-1": 1201, "symmetry": "Bu (⊥ b)", "relative_intensity": 0, "raman_active": false, "kinetic_energy": "N 88%", "motion": "stretches N–N"}, {"frequency_cm-1": 1206, "symmetry": "Ag", "relative_intensity": null, "raman_active": true, "kinetic_energy": "N 89%", "motion": "stretches N–N"}, {"frequency_cm-1": 1212, "symmetry": "Au (∥ b)", "relative_intensity": 0, "raman_active": false, "kinetic_energy": "N 92%", "motion": "stretches N–N antisymmetrically"}, {"frequency_cm-1": 1215, "symmetry": "Bg", "relative_intensity": null, "raman_active": true, "kinetic_energy": "N 91%", "motion": "stretches N–N"}, {"frequency_cm-1": 1279, "symmetry": "Bu (⊥ b)", "relative_intensity": 0, "raman_active": false, "kinetic_energy": "N 96%", "motion": "stretches N–N"}, {"frequency_cm-1": 1280, "symmetry": "Ag", "relative_intensity": null, "raman_active": true, "kinetic_energy": "N 97%", "motion": "stretches N–N"}, {"frequency_cm-1": 1285, "symmetry": "Bg", "relative_intensity": null, "raman_active": true, "kinetic_energy": "N 98%", "motion": "stretches N–N"}, {"frequency_cm-1": 1288, "symmetry": "Au (∥ b)", "relative_intensity": 0, "raman_active": false, "kinetic_energy": "N 98%", "motion": "stretches N–N"}, {"frequency_cm-1": 1351, "symmetry": "Bu (⊥ b)", "relative_intensity": 0, "raman_active": false, "kinetic_energy": "C 58%, N 39%", "motion": "stretches C–N antisymmetrically"}, {"frequency_cm-1": 1357, "symmetry": "Ag", "relative_intensity": null, "raman_active": true, "kinetic_energy": "C 58%, N 39%", "motion": "stretches C–N antisymmetrically"}, {"frequency_cm-1": 1366, "symmetry": "Au (∥ b)", "relative_intensity": 0, "raman_active": false, "kinetic_energy": "C 55%, N 40%", "motion": "stretches C–N antisymmetrically"}, {"frequency_cm-1": 1373, "symmetry": "Bg", "relative_intensity": null, "raman_active": true, "kinetic_energy": "C 54%, N 42%", "motion": "stretches C–N antisymmetrically"}, {"frequency_cm-1": 1507, "symmetry": "Bu (⊥ b)", "relative_intensity": 10, "raman_active": false, "kinetic_energy": "H 47%, C 27%"}, {"frequency_cm-1": 1512, "symmetry": "Ag", "relative_intensity": null, "raman_active": true, "kinetic_energy": "H 51%, C 24%"}, {"frequency_cm-1": 1534, "symmetry": "Au (∥ b)", "relative_intensity": 0, "raman_active": false, "kinetic_energy": "H 61%, C 19%", "motion": "bends CHON₄ groups"}, {"frequency_cm-1": 1541, "symmetry": "Bg", "relative_intensity": null, "raman_active": true, "kinetic_energy": "H 61%, C 19%", "motion": "bends CHON₄ groups"}, {"frequency_cm-1": 1606, "symmetry": "Au (∥ b)", "relative_intensity": 0, "raman_active": false, "kinetic_energy": "C 43%, H 34%"}, {"frequency_cm-1": 1607, "symmetry": "Bg", "relative_intensity": null, "raman_active": true, "kinetic_energy": "C 55%, H 18%", "motion": "stretches C–O"}, {"frequency_cm-1": 1652, "symmetry": "Ag", "relative_intensity": null, "raman_active": true, "kinetic_energy": "H 66%, C 19%"}, {"frequency_cm-1": 1660, "symmetry": "Bu (⊥ b)", "relative_intensity": 6, "raman_active": false, "kinetic_energy": "H 87%", "motion": "bends H₂O groups"}, {"frequency_cm-1": 1662, "symmetry": "Bg", "relative_intensity": null, "raman_active": true, "kinetic_energy": "H 92%", "motion": "bends H₂O groups"}, {"frequency_cm-1": 1675, "symmetry": "Bu (⊥ b)", "relative_intensity": 21, "raman_active": false, "kinetic_energy": "C 45%, H 32%"}, {"frequency_cm-1": 1707, "symmetry": "Au (∥ b)", "relative_intensity": 3, "raman_active": false, "kinetic_energy": "H 76%", "motion": "bends H₂O groups"}, {"frequency_cm-1": 1727, "symmetry": "Ag", "relative_intensity": null, "raman_active": true, "kinetic_energy": "H 49%, C 34%"}, {"frequency_cm-1": 2556, "symmetry": "Bu (⊥ b)", "relative_intensity": 100, "raman_active": false, "kinetic_energy": "H 88%", "motion": "stretches N–H"}, {"frequency_cm-1": 2558, "symmetry": "Ag", "relative_intensity": null, "raman_active": true, "kinetic_energy": "H 88%", "motion": "stretches N–H"}, {"frequency_cm-1": 2676, "symmetry": "Bg", "relative_intensity": null, "raman_active": true, "kinetic_energy": "H 88%", "motion": "stretches N–H"}, {"frequency_cm-1": 2686, "symmetry": "Au (∥ b)", "relative_intensity": 3, "raman_active": false, "kinetic_energy": "H 88%", "motion": "stretches N–H"}, {"frequency_cm-1": 3420, "symmetry": "Au (∥ b)", "relative_intensity": 5, "raman_active": false, "kinetic_energy": "H 94%", "motion": "stretches O–H"}, {"frequency_cm-1": 3422, "symmetry": "Ag", "relative_intensity": null, "raman_active": true, "kinetic_energy": "H 94%", "motion": "stretches O–H"}, {"frequency_cm-1": 3422, "symmetry": "Bu (⊥ b)", "relative_intensity": 20, "raman_active": false, "kinetic_energy": "H 95%", "motion": "stretches O–H"}, {"frequency_cm-1": 3435, "symmetry": "Bg", "relative_intensity": null, "raman_active": true, "kinetic_energy": "H 95%", "motion": "stretches O–H"}, {"frequency_cm-1": 3546, "symmetry": "Au (∥ b)", "relative_intensity": 3, "raman_active": false, "kinetic_energy": "H 95%", "motion": "stretches O–H"}, {"frequency_cm-1": 3549, "symmetry": "Ag", "relative_intensity": null, "raman_active": true, "kinetic_energy": "H 95%", "motion": "stretches O–H"}, {"frequency_cm-1": 3553, "symmetry": "Bu (⊥ b)", "relative_intensity": 20, "raman_active": false, "kinetic_energy": "H 94%", "motion": "stretches O–H"}, {"frequency_cm-1": 3554, "symmetry": "Bg", "relative_intensity": null, "raman_active": true, "kinetic_energy": "H 94%", "motion": "stretches O–H"}]}, "structure": {"cell": {"a": 15.451, "b": 6.156, "c": 9.143, "beta": 107.06}, "sites": [["Ba", "4e", 0, 0.1416, 0.25], ["C", "8f", 0.1931, 0.4619, 0.8533], ["O", "8f", 0.0101, 0.2451, 0.5673], ["O", "8f", 0.1077, 0.4836, 0.8116], ["N", "8f", 0.1644, 0.0228, 0.0072], ["N", "8f", 0.1678, 0.0971, 0.1413], ["N", "8f", 0.2461, 0.387, 0.7707], ["N", "8f", 0.25, 0.4878, 0.4921], ["H", "8f", 0.044, 0.3188, 0.9234], ["H", "8f", 0.0578, 0.3279, 0.6411], ["H", "8f", 0.2377, 0.4333, 0.5944]], "relaxed_in": "r²SCAN+rVV10", "starting_structure": "a measured one from the Crystallography Open Database"}, "ground_state": {"method": "r²SCAN+rVV10", "program": "dft", "energy_above_hull_meV_per_atom": 204, "magnetic_order": "none"}, "notes_on_the_results": {"notes": ["The Born charges, as means over directions and each element's atoms, are 2.80 for Ba, 1.36 for C, −1.37 for O, −0.53 for N and 0.70 for H. A line's dipole needn't follow from the mean Born charges, since their principal values run from 0.40 to 3.02 for C, from −2.82 to −0.87 for O, from −1.56 to 0.61 for N and from 0.11 to 2.24 for H."]}, "run_times": {"this_property": ["r²SCAN+rVV10 finite-difference Γ-point phonons with their ground state (42 atoms, 30 k-points): 8.8 min on 16 vCPUs (Intel Xeon).", "r²SCAN DFPT permittivity and Born charges with their ground state (42 atoms, 30 k-points, further k-points of its own for the field's response): 43 s on 16 vCPUs (Intel Xeon).", "Together these used 2.5 vCPU-hours."]}}